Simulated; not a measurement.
{"formula": "ZrMn5Al7", "space_group": "Cm", "property": "Bader charges", "method": {"name": "r²SCAN, with Bader's analysis of the density", "program": "our DFT code", "known_error": "In our tests on over 100 crystals, our DFT code's and VASP's mean charges of an element differed by 0.01 e in the median, and by about 0.3 e at most, in perchlorates, where our DFT code's match a calculation with all the electrons."}, "notes": ["Sites are numbered by element in the order of the structure's list, and are given only where an element's atoms differ by 0.05 e or more.", "A Bader charge is not an oxidation state: in a salt it's usually smaller, and in an alloy it also counts how the atoms share the space.", "Our own script averages the atoms' charges, and gives any maximum of the density on a bond between two like atoms of a non-metal or metalloid to those atoms.", "Electrons between the atoms, as in an electride, count as an atom's unless the density has a maximum there.", "The remaining notes are on the crystal's structure and ground state.", "A non-collinear magnetic order, of which none was calculated, may be lower.", "r²SCAN can give a metal moments that are too large, or that the real one lacks, and can choose the wrong order.", "r²SCAN's large moments on Mn made several metals' volumes over 5% too large in our tests."], "values": {"mean_charges_e": {"Zr": 1.41, "Mn": -0.92, "Al": 0.46}, "charges_of_unlike_sites_e": {"Mn1": -0.4, "Mn2": -0.92, "Mn3": -1.19, "Al1": 0.56, "Al2": 0.26, "Al3": 0.55, "Al4": 0.41, "Al5": 0.51}, "mean_basin_volumes_Å3": {"Zr": 16.0, "Mn": 17.0, "Al": 13.3}}, "structure": {"cell": {"a": 10.091, "b": 8.669, "c": 5.135, "beta": 120.29}, "sites": [["Zr", "2a", 0, 0, 0], ["Mn", "2a", 0.2227, 0, 0.7179], ["Mn", "4b", 0.242, 0.2475, 0.5007], ["Mn", "4b", 0.2453, 0.254, 0.0032], ["Al", "2a", 0.33, 0, 0.3072], ["Al", "2a", 0.6508, 0, 0.6579], ["Al", "2a", 0.7694, 0, 0.277], ["Al", "4b", 0.4921, 0.158, 0.0032], ["Al", "4b", 0.4951, 0.2915, 0.5096]], "relaxed_in": "r²SCAN", "starting_structure": "a calculated one from the Alexandria database"}, "ground_state": {"method": "r²SCAN", "program": "our DFT code", "energy_above_hull_meV_per_atom": 87, "magnetic_order": "antiferromagnetic"}, "notes_on_the_results": {"notes": ["The remaining notes are on the crystal's structure and ground state.", "The crystal's relaxation began in space group Imm2 with 13 atoms in the primitive cell, and didn't keep that symmetry."]}, "run_times": {"this_property": ["Our DFT code, r²SCAN single point with Bader charges (26 atoms, 288 k-points, spin-polarised): 2.9 min on 16 vCPUs (AMD EPYC)."]}}